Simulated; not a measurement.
{"formula": "Li4GeO4", "space_group": "Cmcm", "property": "point defect", "of": {"defect": "Cl on O's site", "site": ["O", "8f", 0, 0.2042, 0.5067]}, "method": {"name": "r²SCAN supercell at one k-point, searched from several starting structures in PBEsol, relaxed in VASP, given its energies by single points in our DFT code, corrected for its size, and set against HSE06's band edges", "program": "VASP 6.6.1 for the supercells' structures, with our DFT code for their energies, our DFT code for the band edges and the permittivity, and pydefect 0.10.1 for the correction", "known_error": "Twenty donors' levels were 0.15 eV from measured ones on average, but the seven deeper than 0.1 eV were 0.4 off and the worst 1.4; formation energies were 0.5 eV off for Schottky and Frenkel pairs, nearly all in halides, and a like calculation of neutral oxygen vacancies was 0.8 eV off. All those tests but the oxygen vacancies' had VASP's energies for the supercells, and not our DFT code's. The cells weren't relaxed again in our DFT code, which would usually change the energies only slightly."}, "notes": ["The remaining notes are on the crystal's structure and ground state.", "The gap in r²SCAN is typically 20 to 30% too narrow, by our tests."], "caution": "Some of these results are doubtful; see the notes after them.", "structure": {"cell": {"a": 7.754, "b": 7.307, "c": 6.038}, "sites": [["Li", "8e", 0.1612, 0, 0], ["Li", "8g", 0.1474, 0.2721, 0.25], ["Ge", "4c", 0, 0.6601, 0.25], ["O", "8f", 0, 0.2042, 0.5067], ["O", "8g", 0.1951, 0.5366, 0.25]], "relaxed_in": "r²SCAN", "starting_structure": "a measured one from the Crystallography Open Database"}, "values": {"host_band_gap_eV": 6.19, "stable_charges": null, "transition_levels": [{"charges": "+1/0", "above_valence_band_eV": null, "below_conduction_band_eV": null}, {"charges": "0/-1", "above_valence_band_eV": null, "below_conduction_band_eV": null}], "formation_energy_with_fermi_level_at_valence_band_top_eV": {"+1": -1.28, "0": null, "-1": 7.7}, "formation_energy_with_fermi_level_in_mid_gap_eV": null, "growth_for_these_energies": {"favours_the_defect": "most", "chemical_potentials_from_elements_at_0_K_eV": {"Cl": -2.41, "O": -3.1}, "in_equilibrium_with": ["elemental Ge", "solid LiCl from the Materials Project"]}, "unpaired_electrons": {"+1": 0, "0": 1, "-1": 0}}, "ground_state": {"method": "r²SCAN", "program": "our DFT code", "energy_above_hull_meV_per_atom": 0, "magnetic_order": "none"}, "notes_on_the_results": {"notes": ["Charges from +1 to −1 were calculated, in a supercell of 72 atoms whose images lie 9.5 Å apart. There, at one mean-value k-point, away from Γ, VASP relaxed 13 defect structures with PBEsol, and then, with r²SCAN, the best at each charge that the defect held. A relaxation stops, often at its first step in the second functional, once it is predicted to gain under 4 meV more in the first or 8 meV in the second, and that gain is counted. One that runs out of steps may have up to 50 meV left. The size correction (after Kumagai and Oba) uses a static permittivity of 6.5 to 7.4 by axis. Of two sites it is on the one that is lowest at a charge of +1, by 0.27 eV in PBEsol. Its other charges were started only there, and on another site its levels may differ.", "Aligned by the mean electrostatic potential, HSE06's valence-band top lies 0.83 eV below r²SCAN's, and its conduction-band bottom 0.31 eV above r²SCAN's, whose gap is 5.05 eV with the supercell's settings. Unless it is said below, a deep level stays put while those edges move, so its depth changes by that edge's shift.", "The formation energies and levels are from single points in our DFT code with r²SCAN, at the same k-point, on the structures that VASP relaxed: the perfect cell's and the defect's at charges of +1, 0 and −1, and also as the trapped electron distorts it. The elements' energies are our DFT code's too, as the chemical potentials are. The structures, the spins, the orbitals that decide which states count and the relaxation that follows a capture are VASP's. So are r²SCAN's own gap and band edges above.", "The charges' crossing (+1/−1) lies 4.49 eV above the valence-band top.", "At a charge of +1, it has 1 Ge at 2.25 Å and 4 Li at 2.27 to 2.35 Å, where O had 1 Ge at 1.77 Å and 4 Li at 1.95 to 1.99 Å. At a charge of −1, it has 4 Li at 2.21 to 2.25 Å, where O had 1 Ge at 1.77 Å and 4 Li at 1.95 to 1.99 Å (of which 1 Ge is now 2.92 Å away), and one Ge atom has moved 1.1 Å away from the defect's site. At a charge of 0 the defect has the localised electron. 33% of its orbital is on one Ge, with 57% in all on six O nearby. The Ge's 3 bonds to O, of 1.74 Å, lengthen by 0.06 Å, and its bond to Cl, of 2.25 Å, lengthens by 0.45 Å. The Ge moves 0.51 Å relative to those neighbours.", "The following capture's numbers are only for information, and aren't settled, since the energy of one of its two charges isn't. At a charge of 0 the defect can capture a hole from the valence-band top, which frees 3.86 eV. The atoms then move, by 4.5 amu^½ Å in mass-weighted distance, and give 1.97 eV to phonons, so the emission peaks at 1.89 eV. Of that relaxation, 0.40 eV is the correction for the cell's size, mostly for the ions' polarisation beyond it. The motion and its forces are only those within the cell. By the forces that set off that motion, the phonons' mean energy is 58 meV, and so the Huang–Rhys factor is 34. That makes the band 0.79 eV wide at half its height in the cold, and 0.89 eV at 300 K. The two states' parabolas cross 0.45 eV up, which is the classical barrier to capture without light. Any error in HSE06's gap passes into these energies.", "At a charge of 0 the electron is loosely trapped. In our tests such ones came out up to 1.1 eV deeper than in HSE06, so that charge's energy and levels aren't settled. That charge may be the lowest in mid-gap, so the energy there isn't settled.", "These numbers aren't settled, and are only for information. The charges that came out stable are +1, 0 and −1. With the Fermi level at the valence-band top, the formation energy came out at 2.58 eV at a charge of 0. A localised carrier's energy is from an orbital of the distorted cell without it, and moves with its band edge from r²SCAN to HSE06. Counted from the valence-band top, the runs put the level (+1/0) at 3.86 eV and the level (0/−1) at 5.13 eV. In mid-gap the formation energy came out at 1.81 eV.", "Cl₂ and O₂ are taken as no richer than at 1000 K and 1 bar, and all else is at 0 K. With the Fermi level less than 1.28 eV above the valence-band top its energy is below zero, so it would form until it had pushed the Fermi level back. The supercell's shape and volume were held, and the strain around this Cl reaches its images, so the formation energies may be too high or too low.", "Only the nearest neighbours are listed, so longer bonds may be left out. HSE06 often makes so wide a gap too narrow, by a few tenths of an eV or, in the widest, by over 2 eV, so levels may lie further from one edge or both than is given, and one just inside the true gap may be missed. The edges' error also passes into the formation energies of charged states, and of those with a shallow or localised carrier.", "The remaining notes are on the crystal's structure and ground state.", "Learned potentials relaxed some other structures of this formula and put them higher, and DFT didn't calculate them, so one may still be lower."]}, "run_times": {"this_property": ["Our DFT code, r²SCAN single point (18 atoms, 60 k-points): 8 s on 4 vCPUs (Intel Xeon 6975P-C).", "Our DFT code, HSE06 single point (18 atoms, 32 k-points): 9 s on 16 vCPUs (AMD EPYC 9R45).", "Our DFT code, r²SCAN single point with band energies (18 atoms, 108 k-points, bands at 4 k-points): 9 s on 4 vCPUs (Intel Xeon 6975P-C).", "Our DFT code, r²SCAN DFPT Γ-point phonons, permittivity and Born charges with their ground state (18 atoms, 60 k-points, further k-points of its own for the field's response): 24 s on 16 vCPUs (AMD EPYC).", "pydefect, finite-size charge corrections, 18 runs: 2 to 4 s each on 4 vCPUs, summing to 42 s.", "Our DFT code, r²SCAN single point, 5 runs (72 atoms, 1 k-point): from 10 s (charged cell) to 18 s (spin-polarised) on 4 vCPUs (Intel Xeon), summing to 67 s.", "Our DFT code, r²SCAN single point with band energies (18 atoms, 108 k-points, bands at 14 k-points): 18 s on 4 vCPUs (Intel Xeon).", "Its runs, timed or not, include those on the perfect crystal, and any on an element, but not those behind its hull of competing phases."]}}